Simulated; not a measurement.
{"material": "monolayer WS₂ on RuAl(110)", "family": "contacts to monolayer semiconductors", "design": {"channel": "WS2", "contact": "RuAl", "face": null}, "system": "monolayer WS₂ on RuAl(110)", "channel": "WS₂", "contact": "RuAl", "contact_structure": "B2", "contact_face": "(110)", "method": "One unstrained sheet on a slab of the contact, relaxed in r²SCAN+rVV10 by our DFT code, with 0.1 eV of Gaussian smearing, from a structure that the learned potential PET-MAD had chosen and relaxed. The free sheet's HSE06 band edges, with spin–orbit shifts from r²SCAN in VASP, are placed by the electrostatic potential at the sheet's innermost atoms. The values are the cells' weighted mean.", "check_against_measurements": {"summary": "Against published spectra of 18 monolayers on clean conductors (such as those of Bruix et al.), hole barriers were 0.20 eV off (root mean square, and 0.64 at worst), and the change from one channel to another 0.13 eV off, while three monolayer transistors' electron barriers (Xing et al. and Liu et al.) were 0.16 to 0.63 eV under the calculated ones. The change from one contact to another is much less sure: in those spectra it was 0.23 eV off, no better than predicting no change (0.20), and in devices, mostly of thicker flakes that were calculated as one sheet, it was 0.34 eV off against 0.42, a gain that rests on one laboratory's series, with only 5 of 14 large calculated changes measured at half their size or more. One more measured contact gave no result, as its relaxation didn't settle. A later comparison, with one spectrum each of MoSSe, WSSe, PtTe₂, phosphorene, arsenene and PbI₂ (such as that of Sakano et al.), was worse: their hole barriers were 0.38 eV off (0.73 for phosphorene), and a change of channel 0.41 eV, against 0.73 for predicting none. Beyond those, only the dichalcogenides of Mo and W, PtSe₂, InSe and GaSe were compared. The other properties, the metallic compounds and most of the other contacts weren't.", "properties": {"electron barrier": {"bar": "missed, with an error of 0.23 eV in a change of contact in spectra, against 0.20 for predicting no change, though it met the bar in devices and, over all the spectra, for a change of channel", "least_change_taken_as_resolved": "0.45 eV"}, "hole barrier": {"bar": "missed, with an error of 0.23 eV in a change of contact in spectra, against 0.20 for predicting no change, though it met the bar in devices and, over all the spectra, for a change of channel", "least_change_taken_as_resolved": "0.45 eV"}}, "failed": {"a barrier's change between two contacts, against spectra": "an error in a change of 0.23 eV, against a bar of 0.40 and 0.20 for predicting no change, though it beat that against devices"}}, "limits": "This is an ideal, clean and static contact to an undoped sheet, unlike a metal that is evaporated straight onto one. The free sheet's edges are moved rigidly, which leaves out the contact's screening of the gap and the mixing of their states. Barriers read from transistors can be far lower. Only pure Fe, Co and Ni have spin, and no charge density wave is looked for. The sheet can shift one thin slab's work function by up to about 0.3 eV.", "caution": "Some of these results are doubtful; see the notes after them.", "definitions": "The electron barrier is the sheet's conduction edge less the Fermi level, and the hole barrier the Fermi level less its valence edge. The spacing is between the two facing planes of atoms. The work of separation parts the two without letting either relax.", "free_sheet": {"structure": "2H", "lattice_A": [3.17, 3.17], "ionisation_energy_eV": 5.89, "electron_affinity_eV": 3.823}, "values": {"electron_barrier_eV": 0.848, "hole_barrier_eV": 1.218, "work_function_of_slab_underside_eV": 4.86, "vacuum_level_change_on_adding_sheet_eV": -0.219, "rigid_work_of_separation_J_per_m2": 1.288, "spacing_between_outer_planes_A": 2.396}, "cells": [{"contact_thickness": "5 planes", "contact_strains": [-0.0038, -0.024], "area_A2": 121.8, "weight": 0.5, "values": {"electron_barrier_eV": 0.87, "hole_barrier_eV": 1.196, "work_function_of_slab_underside_eV": 4.867, "vacuum_level_change_on_adding_sheet_eV": -0.207, "rigid_work_of_separation_J_per_m2": 1.307, "spacing_between_outer_planes_A": 2.391}, "largest_force_eV_per_A": 0.029, "structure_from_learned_potential": {"cell_A": [[-1.585, 8.235, 0.0], [-14.263, -2.745, 0.0], [0.0, 0.0, 28.158]], "symbols": ["W", "S", "S", "W", "S", "S", "W", "S", "S", "W", "S", "S", "W", "S", "S", "W", "S", "S", "W", "S", "S", "W", "S", "S", "W", "S", "S", "W", "S", "S", "W", "S", "S", "W", "S", "S", "W", "S", "S", "W", "S", "S", "Ru", "Ru", "Ru", "Ru", "Ru", "Ru", "Ru", "Ru", "Ru", "Ru", "Al", "Al", "Al", "Al", "Al", "Al", "Al", "Al", "Al", "Al", "Ru", "Ru", "Ru", "Ru", "Ru", "Ru", "Ru", "Ru", "Ru", "Ru", "Al", "Al", "Al", "Al", "Al", "Al", "Al", "Al", "Al", "Al", "Ru", "Ru", "Ru", "Ru", "Ru", "Ru", "Ru", "Ru", "Ru", "Ru", "Al", "Al", "Al", "Al", "Al", "Al", "Al", "Al", "Al", "Al", "Ru", "Ru", "Ru", "Ru", "Ru", "Ru", "Ru", "Ru", "Ru", "Ru", "Al", "Al", "Al", "Al", "Al", "Al", "Al", "Al", "Al", "Al", "Ru", "Ru", "Ru", "Ru", "Ru", "Ru", "Ru", "Ru", "Ru", "Ru", "Al", "Al", "Al", "Al", "Al", "Al", "Al", "Al", "Al", "Al"], "positions_A": [[-28.575, 5.199, 19.482], [-28.586, 7.004, 21.092], [-28.495, 7.079, 17.897], [-30.132, 7.923, 19.521], [-30.217, 9.767, 21.102], [-30.144, 9.758, 17.994], [-25.442, 5.233, 19.479], [-25.389, 7.036, 21.099], [-25.412, 7.14, 17.906], [-26.985, 7.956, 19.575], [-27.001, 9.802, 21.158], [-27.003, 9.78, 18.064], [-28.592, 10.696, 19.577], [-28.594, 12.56, 21.077], [-28.611, 12.457, 17.899], [-22.308, 5.251, 19.433], [-22.225, 7.056, 21.037], [-22.3, 7.16, 17.881], [-23.835, 7.994, 19.533], [-23.783, 9.841, 21.083], [-23.86, 9.81, 17.981], [-25.431, 10.729, 19.563], [-25.43, 12.595, 21.049], [-25.52, 12.492, 17.864], [-19.127, 5.205, 19.413], [-19.089, 7.024, 20.992], [-19.087, 7.07, 17.868], [-20.67, 7.982, 19.458], [-20.632, 9.812, 20.989], [-20.595, 9.773, 17.829], [-22.236, 10.736, 19.449], [-22.284, 12.565, 20.978], [-22.37, 12.553, 17.819], [-15.936, 5.19, 19.48], [-15.924, 7.023, 21.035], [-15.885, 6.987, 17.898], [-17.479, 7.939, 19.454], [-17.506, 9.756, 21.017], [-17.366, 9.767, 17.846], [-19.044, 10.703, 19.42], [-19.134, 12.515, 20.992], [-19.119, 12.542, 17.823], [-0.926, 4.143, 15.608], [0.056, 0.082, 15.595], [-3.76, 3.562, 15.611], [-2.722, -0.547, 15.654], [-6.543, 2.924, 15.598], [-5.56, -1.111, 15.585], [-9.408, 2.389, 15.619], [-8.46, -1.594, 15.606], [-12.303, 1.893, 15.629], [-11.366, -2.098, 15.616], [-14.012, 3.716, 15.43], [-13.253, -0.361, 15.391], [-2.605, 5.902, 15.363], [-1.824, 1.824, 15.367], [-5.472, 5.346, 15.369], [-4.671, 1.206, 15.365], [-8.33, 4.797, 15.438], [-7.518, 0.654, 15.389], [-11.17, 4.262, 15.472], [-10.385, 0.148, 15.398], [-1.189, 6.176, 13.368], [-0.396, 2.059, 13.368], [-4.041, 5.627, 13.368], [-3.249, 1.51, 13.368], [-6.894, 5.078, 13.368], [-6.101, 0.961, 13.368], [-9.746, 4.529, 13.368], [-8.954, 0.412, 13.368], [-12.599, 3.98, 13.368], [-11.807, -0.137, 13.368], [-12.837, -2.47, 13.409], [-13.629, 1.647, 13.409], [-1.426, -0.274, 13.409], [-2.219, 3.843, 13.409], [-4.279, -0.824, 13.409], [-5.071, 3.294, 13.409], [-7.132, -1.372, 13.409], [-7.924, 2.745, 13.409], [-9.984, -1.921, 13.409], [-10.776, 2.196, 13.409], [0.0, 0.0, 11.252], [-0.792, 4.117, 11.252], [-2.853, -0.549, 11.252], [-3.645, 3.568, 11.252], [-5.705, -1.098, 11.252], [-6.498, 3.019, 11.252], [-8.558, -1.647, 11.252], [-9.35, 2.47, 11.252], [-11.41, -2.196, 11.252], [-12.203, 1.921, 11.252], [-13.233, -0.412, 11.245], [-14.025, 3.706, 11.245], [-1.822, 1.784, 11.245], [-2.615, 5.902, 11.245], [-4.675, 1.235, 11.245], [-5.468, 5.353, 11.245], [-7.528, 0.686, 11.245], [-8.32, 4.804, 11.245], [-10.38, 0.137, 11.245], [-11.173, 4.255, 11.245], [-0.396, 2.059, 9.128], [-1.189, 6.176, 9.128], [-3.249, 1.51, 9.128], [-4.041, 5.627, 9.128], [-6.101, 0.961, 9.128], [-6.894, 5.078, 9.128], [-8.954, 0.412, 9.128], [-9.746, 4.529, 9.128], [-11.807, -0.137, 9.128], [-12.599, 3.98, 9.128], [-13.629, 1.647, 9.114], [-12.837, -2.47, 9.114], [-2.219, 3.843, 9.114], [-1.426, -0.274, 9.114], [-5.071, 3.294, 9.114], [-4.279, -0.824, 9.114], [-7.924, 2.745, 9.114], [-7.132, -1.372, 9.114], [-10.776, 2.196, 9.114], [-9.984, -1.921, 9.114], [-0.792, 4.117, 7.0], [0.0, 0.0, 7.0], [-3.645, 3.568, 7.0], [-2.853, -0.549, 7.0], [-6.498, 3.019, 7.0], [-5.705, -1.098, 7.0], [-9.35, 2.47, 7.0], [-8.558, -1.647, 7.0], [-12.203, 1.921, 7.0], [-11.41, -2.196, 7.0], [-14.025, 3.706, 7.015], [-13.233, -0.412, 7.015], [-2.615, 5.902, 7.015], [-1.822, 1.784, 7.015], [-5.468, 5.353, 7.015], [-4.675, 1.235, 7.015], [-8.32, 4.804, 7.015], [-7.528, 0.686, 7.015], [-11.173, 4.255, 7.015], [-10.38, 0.137, 7.015]]}, "structure_after_dft": {"cell_A": [[-1.585, 8.235, 0.0], [-14.263, -2.745, 0.0], [0.0, 0.0, 28.158]], "symbols": ["W", "S", "S", "W", "S", "S", "W", "S", "S", "W", "S", "S", "W", "S", "S", "W", "S", "S", "W", "S", "S", "W", "S", "S", "W", "S", "S", "W", "S", "S", "W", "S", "S", "W", "S", "S", "W", "S", "S", "W", "S", "S", "Ru", "Ru", "Ru", "Ru", "Ru", "Ru", "Ru", "Ru", "Ru", "Ru", "Al", "Al", "Al", "Al", "Al", "Al", "Al", "Al", "Al", "Al", "Ru", "Ru", "Ru", "Ru", "Ru", "Ru", "Ru", "Ru", "Ru", "Ru", "Al", "Al", "Al", "Al", "Al", "Al", "Al", "Al", "Al", "Al", "Ru", "Ru", "Ru", "Ru", "Ru", "Ru", "Ru", "Ru", "Ru", "Ru", "Al", "Al", "Al", "Al", "Al", "Al", "Al", "Al", "Al", "Al", "Ru", "Ru", "Ru", "Ru", "Ru", "Ru", "Ru", "Ru", "Ru", "Ru", "Al", "Al", "Al", "Al", "Al", "Al", "Al", "Al", "Al", "Al", "Ru", "Ru", "Ru", "Ru", "Ru", "Ru", "Ru", "Ru", "Ru", "Ru", "Al", "Al", "Al", "Al", "Al", "Al", "Al", "Al", "Al", "Al"], "positions_A": [[-28.572, 5.202, 19.449], [-28.568, 7.0, 21.069], [-28.475, 7.097, 17.898], [-30.117, 7.941, 19.515], [-30.2, 9.775, 21.085], [-30.117, 9.744, 17.986], [-25.446, 5.25, 19.442], [-25.379, 7.043, 21.083], [-25.388, 7.184, 17.903], [-26.964, 7.979, 19.574], [-26.984, 9.817, 21.151], [-26.978, 9.783, 18.052], [-28.577, 10.694, 19.56], [-28.588, 12.566, 21.038], [-28.619, 12.443, 17.872], [-22.311, 5.28, 19.417], [-22.212, 7.07, 21.048], [-22.284, 7.213, 17.889], [-23.815, 8.023, 19.551], [-23.772, 9.868, 21.089], [-23.846, 9.823, 17.986], [-25.417, 10.739, 19.558], [-25.437, 12.616, 21.021], [-25.522, 12.51, 17.855], [-19.123, 5.227, 19.409], [-19.06, 7.031, 21.013], [-19.089, 7.092, 17.892], [-20.643, 7.994, 19.484], [-20.615, 9.836, 20.993], [-20.566, 9.759, 17.81], [-22.224, 10.737, 19.444], [-22.291, 12.583, 20.964], [-22.377, 12.567, 17.816], [-15.916, 5.185, 19.464], [-15.899, 7.018, 21.012], [-15.889, 6.972, 17.876], [-17.467, 7.939, 19.451], [-17.49, 9.767, 21.002], [-17.341, 9.766, 17.846], [-19.038, 10.708, 19.405], [-19.122, 12.527, 20.974], [-19.131, 12.553, 17.818], [-0.924, 4.136, 15.614], [0.049, 0.1, 15.581], [-3.756, 3.565, 15.619], [-2.702, -0.581, 15.702], [-6.522, 2.908, 15.593], [-5.555, -1.118, 15.598], [-9.402, 2.396, 15.632], [-8.441, -1.618, 15.616], [-12.302, 1.906, 15.632], [-11.361, -2.094, 15.632], [-14.026, 3.734, 15.419], [-13.241, -0.35, 15.374], [-2.606, 5.886, 15.34], [-1.833, 1.815, 15.35], [-5.472, 5.33, 15.354], [-4.668, 1.2, 15.347], [-8.308, 4.755, 15.425], [-7.529, 0.652, 15.374], [-11.169, 4.255, 15.455], [-10.378, 0.151, 15.378], [-1.189, 6.176, 13.359], [-0.396, 2.059, 13.359], [-4.041, 5.627, 13.359], [-3.249, 1.51, 13.359], [-6.894, 5.078, 13.359], [-6.101, 0.961, 13.359], [-9.746, 4.529, 13.359], [-8.954, 0.412, 13.359], [-12.599, 3.98, 13.359], [-11.807, -0.137, 13.359], [-12.837, -2.47, 13.424], [-13.629, 1.647, 13.424], [-1.426, -0.274, 13.424], [-2.219, 3.843, 13.424], [-4.279, -0.824, 13.424], [-5.071, 3.294, 13.424], [-7.132, -1.372, 13.424], [-7.924, 2.745, 13.424], [-9.984, -1.921, 13.424], [-10.776, 2.196, 13.424], [0.0, 0.0, 11.276], [-0.792, 4.117, 11.276], [-2.853, -0.549, 11.276], [-3.645, 3.568, 11.276], [-5.705, -1.098, 11.276], [-6.498, 3.019, 11.276], [-8.558, -1.647, 11.276], [-9.35, 2.47, 11.276], [-11.41, -2.196, 11.276], [-12.203, 1.921, 11.276], [-13.233, -0.412, 11.245], [-14.025, 3.706, 11.245], [-1.822, 1.784, 11.245], [-2.615, 5.902, 11.245], [-4.675, 1.235, 11.245], [-5.468, 5.353, 11.245], [-7.528, 0.686, 11.245], [-8.32, 4.804, 11.245], [-10.38, 0.137, 11.245], [-11.173, 4.255, 11.245], [-0.396, 2.059, 9.14], [-1.189, 6.176, 9.14], [-3.249, 1.51, 9.14], [-4.041, 5.627, 9.14], [-6.101, 0.961, 9.14], [-6.894, 5.078, 9.14], [-8.954, 0.412, 9.14], [-9.746, 4.529, 9.14], [-11.807, -0.137, 9.14], [-12.599, 3.98, 9.14], [-13.629, 1.647, 9.158], [-12.837, -2.47, 9.158], [-2.219, 3.843, 9.158], [-1.426, -0.274, 9.158], [-5.071, 3.294, 9.158], [-4.279, -0.824, 9.158], [-7.924, 2.745, 9.158], [-7.132, -1.372, 9.158], [-10.776, 2.196, 9.158], [-9.984, -1.921, 9.158], [-0.792, 4.117, 7.024], [0.0, 0.0, 7.024], [-3.645, 3.568, 7.024], [-2.853, -0.549, 7.024], [-6.498, 3.019, 7.024], [-5.705, -1.098, 7.024], [-9.35, 2.47, 7.024], [-8.558, -1.647, 7.024], [-12.203, 1.921, 7.024], [-11.41, -2.196, 7.024], [-14.025, 3.706, 7.029], [-13.233, -0.412, 7.029], [-2.615, 5.902, 7.029], [-1.822, 1.784, 7.029], [-5.468, 5.353, 7.029], [-4.675, 1.235, 7.029], [-8.32, 4.804, 7.029], [-7.528, 0.686, 7.029], [-11.173, 4.255, 7.029], [-10.38, 0.137, 7.029]]}}, {"contact_thickness": "6 planes", "contact_strains": [-0.0038, -0.024], "area_A2": 121.8, "weight": 0.5, "values": {"electron_barrier_eV": 0.827, "hole_barrier_eV": 1.24, "work_function_of_slab_underside_eV": 4.852, "vacuum_level_change_on_adding_sheet_eV": -0.232, "rigid_work_of_separation_J_per_m2": 1.27, "spacing_between_outer_planes_A": 2.4}, "largest_force_eV_per_A": 0.015, "structure_from_learned_potential": {"cell_A": [[-1.585, 8.235, 0.0], [-14.263, -2.745, 0.0], [0.0, 0.0, 30.286]], "symbols": ["W", "S", "S", "W", "S", "S", "W", "S", "S", "W", "S", "S", "W", "S", "S", "W", "S", "S", "W", "S", "S", "W", "S", "S", "W", "S", "S", "W", "S", "S", "W", "S", "S", "W", "S", "S", "W", "S", "S", "W", "S", "S", "Ru", "Ru", "Ru", "Ru", "Ru", "Ru", "Ru", "Ru", "Ru", "Ru", "Al", "Al", "Al", "Al", "Al", "Al", "Al", "Al", "Al", "Al", "Ru", "Ru", "Ru", "Ru", "Ru", "Ru", "Ru", "Ru", "Ru", "Ru", "Al", "Al", "Al", "Al", "Al", "Al", "Al", "Al", "Al", "Al", "Ru", "Ru", "Ru", "Ru", "Ru", "Ru", "Ru", "Ru", "Ru", "Ru", "Al", "Al", "Al", "Al", "Al", "Al", "Al", "Al", "Al", "Al", "Ru", "Ru", "Ru", "Ru", "Ru", "Ru", "Ru", "Ru", "Ru", "Ru", "Al", "Al", "Al", "Al", "Al", "Al", "Al", "Al", "Al", "Al", "Ru", "Ru", "Ru", "Ru", "Ru", "Ru", "Ru", "Ru", "Ru", "Ru", "Al", "Al", "Al", "Al", "Al", "Al", "Al", "Al", "Al", "Al", "Ru", "Ru", "Ru", "Ru", "Ru", "Ru", "Ru", "Ru", "Ru", "Ru", "Al", "Al", "Al", "Al", "Al", "Al", "Al", "Al", "Al", "Al"], "positions_A": [[-23.04, 3.827, 21.681], [-22.996, 5.674, 23.228], [-23.058, 5.644, 20.125], [-24.637, 6.566, 21.701], [-24.649, 8.427, 23.189], [-24.721, 8.332, 20.005], [-19.873, 3.809, 21.61], [-19.835, 5.644, 23.142], [-19.802, 5.601, 19.978], [-21.441, 6.569, 21.597], [-21.493, 8.395, 23.137], [-21.577, 8.39, 19.971], [-23.103, 9.317, 21.589], [-23.023, 11.126, 23.192], [-23.091, 11.223, 20.041], [-16.684, 3.77, 21.586], [-16.704, 5.588, 23.153], [-16.579, 5.602, 19.984], [-18.253, 6.534, 21.562], [-18.328, 8.349, 23.138], [-18.335, 8.376, 19.97], [-19.921, 9.267, 21.572], [-19.873, 11.095, 23.144], [-19.885, 11.126, 20.022], [-13.521, 3.779, 21.604], [-13.529, 5.58, 23.216], [-13.439, 5.664, 20.023], [-15.08, 6.504, 21.649], [-15.158, 8.346, 23.226], [-15.089, 8.337, 20.128], [-16.729, 9.255, 21.615], [-16.709, 11.093, 23.162], [-16.682, 11.054, 20.021], [-10.391, 3.814, 21.612], [-10.344, 5.615, 23.233], [-10.352, 5.724, 20.044], [-11.926, 6.537, 21.706], [-11.95, 8.381, 23.286], [-11.941, 8.363, 20.193], [-13.54, 9.275, 21.703], [-13.545, 11.139, 23.198], [-13.553, 11.037, 20.022], [-0.74, 4.202, 17.744], [-0.137, 0.02, 17.745], [-3.515, 3.572, 17.792], [-2.976, -0.55, 17.752], [-6.349, 3.001, 17.738], [-5.753, -1.192, 17.736], [-9.247, 2.514, 17.747], [-8.612, -1.733, 17.755], [-12.153, 2.02, 17.751], [-11.51, -2.231, 17.76], [-14.044, 3.753, 17.522], [-13.218, -0.403, 17.566], [-2.62, 5.94, 17.501], [-1.813, 1.784, 17.499], [-5.463, 5.323, 17.501], [-4.68, 1.229, 17.501], [-8.308, 4.766, 17.524], [-7.536, 0.677, 17.569], [-11.173, 4.261, 17.53], [-10.378, 0.141, 17.605], [-1.189, 6.176, 15.503], [-0.396, 2.059, 15.503], [-4.041, 5.627, 15.503], [-3.249, 1.51, 15.503], [-6.894, 5.078, 15.503], [-6.101, 0.961, 15.503], [-9.746, 4.529, 15.503], [-8.954, 0.412, 15.503], [-12.599, 3.98, 15.503], [-11.807, -0.137, 15.503], [-12.837, -2.47, 15.553], [-13.629, 1.647, 15.553], [-1.426, -0.274, 15.553], [-2.219, 3.843, 15.553], [-4.279, -0.824, 15.553], [-5.071, 3.294, 15.553], [-7.132, -1.372, 15.553], [-7.924, 2.745, 15.553], [-9.984, -1.921, 15.553], [-10.776, 2.196, 15.553], [0.0, 0.0, 13.403], [-0.792, 4.117, 13.403], [-2.853, -0.549, 13.403], [-3.645, 3.568, 13.403], [-5.705, -1.098, 13.403], [-6.498, 3.019, 13.403], [-8.558, -1.647, 13.403], [-9.35, 2.47, 13.403], [-11.41, -2.196, 13.403], [-12.203, 1.921, 13.403], [-13.233, -0.412, 13.37], [-14.025, 3.706, 13.37], [-1.822, 1.784, 13.37], [-2.615, 5.902, 13.37], [-4.675, 1.235, 13.37], [-5.468, 5.353, 13.37], [-7.528, 0.686, 13.37], [-8.32, 4.804, 13.37], [-10.38, 0.137, 13.37], [-11.173, 4.255, 13.37], [-0.396, 2.059, 11.24], [-1.189, 6.176, 11.24], [-3.249, 1.51, 11.24], [-4.041, 5.627, 11.24], [-6.101, 0.961, 11.24], [-6.894, 5.078, 11.24], [-8.954, 0.412, 11.24], [-9.746, 4.529, 11.24], [-11.807, -0.137, 11.24], [-12.599, 3.98, 11.24], [-13.629, 1.647, 11.275], [-12.837, -2.47, 11.275], [-2.219, 3.843, 11.275], [-1.426, -0.274, 11.275], [-5.071, 3.294, 11.275], [-4.279, -0.824, 11.275], [-7.924, 2.745, 11.275], [-7.132, -1.372, 11.275], [-10.776, 2.196, 11.275], [-9.984, -1.921, 11.275], [-0.792, 4.117, 9.143], [0.0, 0.0, 9.143], [-3.645, 3.568, 9.143], [-2.853, -0.549, 9.143], [-6.498, 3.019, 9.143], [-5.705, -1.098, 9.143], [-9.35, 2.47, 9.143], [-8.558, -1.647, 9.143], [-12.203, 1.921, 9.143], [-11.41, -2.196, 9.143], [-14.025, 3.706, 9.107], [-13.233, -0.412, 9.107], [-2.615, 5.902, 9.107], [-1.822, 1.784, 9.107], [-5.468, 5.353, 9.107], [-4.675, 1.235, 9.107], [-8.32, 4.804, 9.107], [-7.528, 0.686, 9.107], [-11.173, 4.255, 9.107], [-10.38, 0.137, 9.107], [-1.189, 6.176, 7.0], [-0.396, 2.059, 7.0], [-4.041, 5.627, 7.0], [-3.249, 1.51, 7.0], [-6.894, 5.078, 7.0], [-6.101, 0.961, 7.0], [-9.746, 4.529, 7.0], [-8.954, 0.412, 7.0], [-12.599, 3.98, 7.0], [-11.807, -0.137, 7.0], [-12.837, -2.47, 7.027], [-13.629, 1.647, 7.027], [-1.426, -0.274, 7.027], [-2.219, 3.843, 7.027], [-4.279, -0.824, 7.027], [-5.071, 3.294, 7.027], [-7.132, -1.372, 7.027], [-7.924, 2.745, 7.027], [-9.984, -1.921, 7.027], [-10.776, 2.196, 7.027]]}, "structure_after_dft": {"cell_A": [[-1.585, 8.235, 0.0], [-14.263, -2.745, 0.0], [0.0, 0.0, 30.286]], "symbols": ["W", "S", "S", "W", "S", "S", "W", "S", "S", "W", "S", "S", "W", "S", "S", "W", "S", "S", "W", "S", "S", "W", "S", "S", "W", "S", "S", "W", "S", "S", "W", "S", "S", "W", "S", "S", "W", "S", "S", "W", "S", "S", "Ru", "Ru", "Ru", "Ru", "Ru", "Ru", "Ru", "Ru", "Ru", "Ru", "Al", "Al", "Al", "Al", "Al", "Al", "Al", "Al", "Al", "Al", "Ru", "Ru", "Ru", "Ru", "Ru", "Ru", "Ru", "Ru", "Ru", "Ru", "Al", "Al", "Al", "Al", "Al", "Al", "Al", "Al", "Al", "Al", "Ru", "Ru", "Ru", "Ru", "Ru", "Ru", "Ru", "Ru", "Ru", "Ru", "Al", "Al", "Al", "Al", "Al", "Al", "Al", "Al", "Al", "Al", "Ru", "Ru", "Ru", "Ru", "Ru", "Ru", "Ru", "Ru", "Ru", "Ru", "Al", "Al", "Al", "Al", "Al", "Al", "Al", "Al", "Al", "Al", "Ru", "Ru", "Ru", "Ru", "Ru", "Ru", "Ru", "Ru", "Ru", "Ru", "Al", "Al", "Al", "Al", "Al", "Al", "Al", "Al", "Al", "Al", "Ru", "Ru", "Ru", "Ru", "Ru", "Ru", "Ru", "Ru", "Ru", "Ru", "Al", "Al", "Al", "Al", "Al", "Al", "Al", "Al", "Al", "Al"], "positions_A": [[-23.042, 3.852, 21.687], [-23.001, 5.696, 23.225], [-23.07, 5.656, 20.121], [-24.645, 6.572, 21.691], [-24.673, 8.445, 23.162], [-24.744, 8.35, 19.993], [-19.871, 3.815, 21.623], [-19.839, 5.66, 23.128], [-19.792, 5.581, 19.943], [-21.45, 6.566, 21.582], [-21.519, 8.404, 23.115], [-21.604, 8.401, 19.963], [-23.122, 9.34, 21.566], [-23.027, 11.134, 23.193], [-23.096, 11.262, 20.036], [-16.692, 3.762, 21.576], [-16.713, 5.591, 23.128], [-16.567, 5.597, 19.974], [-18.265, 6.535, 21.538], [-18.341, 8.347, 23.118], [-18.367, 8.384, 19.959], [-19.935, 9.282, 21.561], [-19.867, 11.095, 23.152], [-19.908, 11.13, 20.038], [-13.535, 3.775, 21.572], [-13.529, 5.573, 23.195], [-13.435, 5.678, 20.022], [-15.078, 6.514, 21.644], [-15.16, 8.346, 23.218], [-15.082, 8.317, 20.12], [-16.729, 9.244, 21.6], [-16.708, 11.082, 23.137], [-16.7, 11.018, 19.997], [-10.411, 3.828, 21.576], [-10.347, 5.62, 23.217], [-10.347, 5.764, 20.032], [-11.926, 6.557, 21.702], [-11.949, 8.392, 23.282], [-11.941, 8.366, 20.183], [-13.541, 9.27, 21.691], [-13.557, 11.143, 23.167], [-13.58, 11.021, 19.997], [-0.744, 4.232, 17.726], [-0.142, 0.016, 17.736], [-3.496, 3.538, 17.777], [-2.969, -0.547, 17.723], [-6.351, 2.992, 17.729], [-5.735, -1.202, 17.699], [-9.239, 2.487, 17.743], [-8.609, -1.728, 17.756], [-12.151, 2.016, 17.749], [-11.511, -2.211, 17.755], [-14.036, 3.772, 17.501], [-13.237, -0.386, 17.555], [-2.632, 5.934, 17.48], [-1.811, 1.776, 17.475], [-5.456, 5.313, 17.486], [-4.681, 1.218, 17.487], [-8.316, 4.759, 17.507], [-7.516, 0.641, 17.555], [-11.173, 4.263, 17.509], [-10.379, 0.131, 17.588], [-1.189, 6.176, 15.492], [-0.396, 2.059, 15.492], [-4.041, 5.627, 15.492], [-3.249, 1.51, 15.492], [-6.894, 5.078, 15.492], [-6.101, 0.961, 15.492], [-9.746, 4.529, 15.492], [-8.954, 0.412, 15.492], [-12.599, 3.98, 15.492], [-11.807, -0.137, 15.492], [-12.837, -2.47, 15.546], [-13.629, 1.647, 15.546], [-1.426, -0.274, 15.546], [-2.219, 3.843, 15.546], [-4.279, -0.824, 15.546], [-5.071, 3.294, 15.546], [-7.132, -1.372, 15.546], [-7.924, 2.745, 15.546], [-9.984, -1.921, 15.546], [-10.776, 2.196, 15.546], [0.0, 0.0, 13.403], [-0.792, 4.117, 13.403], [-2.853, -0.549, 13.403], [-3.645, 3.568, 13.403], [-5.705, -1.098, 13.403], [-6.498, 3.019, 13.403], [-8.558, -1.647, 13.403], [-9.35, 2.47, 13.403], [-11.41, -2.196, 13.403], [-12.203, 1.921, 13.403], [-13.233, -0.412, 13.375], [-14.025, 3.706, 13.375], [-1.822, 1.784, 13.375], [-2.615, 5.902, 13.375], [-4.675, 1.235, 13.375], [-5.468, 5.353, 13.375], [-7.528, 0.686, 13.375], [-8.32, 4.804, 13.375], [-10.38, 0.137, 13.375], [-11.173, 4.255, 13.375], [-0.396, 2.059, 11.253], [-1.189, 6.176, 11.253], [-3.249, 1.51, 11.253], [-4.041, 5.627, 11.253], [-6.101, 0.961, 11.253], [-6.894, 5.078, 11.253], [-8.954, 0.412, 11.253], [-9.746, 4.529, 11.253], [-11.807, -0.137, 11.253], [-12.599, 3.98, 11.253], [-13.629, 1.647, 11.271], [-12.837, -2.47, 11.271], [-2.219, 3.843, 11.271], [-1.426, -0.274, 11.271], [-5.071, 3.294, 11.271], [-4.279, -0.824, 11.271], [-7.924, 2.745, 11.271], [-7.132, -1.372, 11.271], [-10.776, 2.196, 11.271], [-9.984, -1.921, 11.271], [-0.792, 4.117, 9.148], [0.0, 0.0, 9.148], [-3.645, 3.568, 9.148], [-2.853, -0.549, 9.148], [-6.498, 3.019, 9.148], [-5.705, -1.098, 9.148], [-9.35, 2.47, 9.148], [-8.558, -1.647, 9.148], [-12.203, 1.921, 9.148], [-11.41, -2.196, 9.148], [-14.025, 3.706, 9.138], [-13.233, -0.412, 9.138], [-2.615, 5.902, 9.138], [-1.822, 1.784, 9.138], [-5.468, 5.353, 9.138], [-4.675, 1.235, 9.138], [-8.32, 4.804, 9.138], [-7.528, 0.686, 9.138], [-11.173, 4.255, 9.138], [-10.38, 0.137, 9.138], [-1.189, 6.176, 7.018], [-0.396, 2.059, 7.018], [-4.041, 5.627, 7.018], [-3.249, 1.51, 7.018], [-6.894, 5.078, 7.018], [-6.101, 0.961, 7.018], [-9.746, 4.529, 7.018], [-8.954, 0.412, 7.018], [-12.599, 3.98, 7.018], [-11.807, -0.137, 7.018], [-12.837, -2.47, 7.037], [-13.629, 1.647, 7.037], [-1.426, -0.274, 7.037], [-2.219, 3.843, 7.037], [-4.279, -0.824, 7.037], [-5.071, 3.294, 7.037], [-7.132, -1.372, 7.037], [-7.924, 2.745, 7.037], [-9.984, -1.921, 7.037], [-10.776, 2.196, 7.037]]}}], "notes_on_the_results": {"notes": ["the sheet is chemically bound, by over 1 J/m², so mixed states may lie in its gap, and the barriers only say where the free sheet's edges would lie"]}, "run_times": ["starting structure from the learned potential PET-MAD, 2 runs (142 to 162 atoms): 91 to 134 s each on 16 vCPUs (AMD EPYC).", "r²SCAN+rVV10 relaxation in our DFT code, 2 runs (142 to 162 atoms): 285 to 517 s each on 60 vCPUs (AMD EPYC).", "r²SCAN+rVV10 single point in our DFT code, 2 runs (142 to 162 atoms): 275 to 354 s each on 60 vCPUs (AMD EPYC).", "r²SCAN+rVV10 single points on the whole and its two parts in our DFT code, 2 runs (142 to 162 atoms): 226 to 247 s each on 60 vCPUs (AMD EPYC)."]}